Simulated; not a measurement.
{"formula": "Tl3Cu3Ta2S8", "space_group": "C2", "property": "point defect", "of": {"defect": "Cu on Ta's site"}, "method": {"name": "HSE06 supercell at one k-point, with the atoms held where r²SCAN+rVV10 left them after a search in PBEsol, and corrected for its size", "program": "VASP 6.6.1, with our DFT code for the band gap and the permittivities, and pydefect 0.10.1 for the correction"}, "notes": ["Charges from +2 to −4 were calculated, in a supercell of 64 atoms whose images lie 11.7 Å apart. There, at one mean-value k-point, away from Γ, VASP relaxed 27 defect structures with PBEsol, and then, with r²SCAN+rVV10, the best at each charge that the defect held. A relaxation stops, often at its first step in the second functional, once it is predicted to gain under 4 meV more in the first or 8 meV in the second, and that gain is counted. One that runs out of steps may have up to 50 meV left. The size correction (after Kumagai and Oba) uses a static permittivity of 13.4 to 18.8 by axis.", "Where Cu has a partly filled d or f shell, its levels are less sure, since its structures and spins come from semilocal functionals, and a hybrid too can misplace such a shell.", "Each charge's spin was chosen at a k-point that splits degenerate levels, and in PBEsol unless another came close there, so a higher one may be the true one. Only the nearest neighbours are listed, so longer bonds may be left out.", "In such a compound of Tl, HSE06's gap may be too wide as well as too narrow, and the levels' depths err with it.", "The remaining notes are on the crystal's structure and ground state.", "r²SCAN+rVV10 puts Cu's and Ag's filled d levels too high, so such a compound's gap is typically 0.6 to 1.1 eV too narrow, and can close.", "With spin–orbit coupling a gap in r²SCAN+rVV10 is usually too narrow, so it needn't be nearer the real one than the gap without."], "caution": "Some of these results are doubtful; see the notes after them.", "values": {"host_band_gap_eV": 2.62, "stable_charges": [1, 0, -2, -3, -4], "further_charges_may_be_stable": true, "transition_levels": [{"charges": "+1/0", "above_valence_band_eV": 0.38, "below_conduction_band_eV": 2.24}, {"charges": "0/-2", "above_valence_band_eV": 0.98, "below_conduction_band_eV": 1.64}, {"charges": "-2/-3", "above_valence_band_eV": 1.38, "below_conduction_band_eV": 1.24}, {"charges": "-3/-4", "above_valence_band_eV": 1.78, "below_conduction_band_eV": 0.84}]}, "structure": {"cell": {"a": 19.234, "b": 5.514, "c": 7.237, "beta": 96.31}, "sites": [["Tl", "2a", 0, 0, 0], ["Tl", "4c", 0.1785, 0.5091, 0.2071], ["Cu", "2b", 0, 0.747, 0.5], ["Cu", "4c", 0.1263, 0.2452, 0.6808], ["Ta", "4c", 0.1317, 0.7449, 0.6911], ["S", "4c", 0.0383, 0.5094, 0.7564], ["S", "4c", 0.0945, 0.9798, 0.436], ["S", "4c", 0.1663, 1.0016, 0.9319], ["S", "4c", 0.2191, 0.4918, 0.6293]], "relaxed_in": "r²SCAN+rVV10", "starting_structure": "a calculated one from the Materials Project"}, "ground_state": {"method": "r²SCAN+rVV10", "program": "our DFT code", "energy_above_hull_meV_per_atom": 0, "magnetic_order": "none"}, "notes_on_the_results": {"notes": ["VASP then ran HSE06 on eight of the defect's structures and on the perfect cell, with the atoms held. Those are the states that were stable in r²SCAN or might become so, with any other spin that lay lowest in PBEsol but that neither of the two could hold, and the hybrid hasn't tested any other charge. The valence-band top is the perfect cell's highest level, moved by r²SCAN's step from its k-point to the true top, and the gap of 2.6 eV is HSE06's by our DFT code. These values leave out spin–orbit coupling, which narrows the ground state's gap by 0.22 eV.", "As the Fermi level rises through the gap, the defect's charge goes from +1 to 0, then −2, then −3, then −4. (+1/0) lies 0.38 eV above the valence-band top and 2.24 eV below the conduction-band bottom. (0/−2) lies 0.98 eV above the valence-band top and 1.64 eV below the conduction-band bottom. It takes more than one electron at once, but there the charge −1 lies 0.08 eV higher, so near that a negative U isn't shown. (−2/−3) lies 1.38 eV above the valence-band top and 1.24 eV below the conduction-band bottom. (−3/−4) lies 1.78 eV above the valence-band top and 0.84 eV below the conduction-band bottom.", "Counting from the valence-band top, the study from r²SCAN+rVV10's energies, in the same gap, has (+2/+1) at 0.20 eV; (+1/0) at 0.50 eV; (0/−1) at 0.63 eV; (−1/−2) at 1.13 eV; (−2/−3) at 1.58 eV; (−3/−4) at 1.91 eV.", "At a charge of −4, it has 4 S at 2.34 to 2.47 Å and 3 Cu at 2.51 to 2.78 Å, where Ta had 4 S at 2.27 to 2.31 Å and 3 Cu at 2.76 Å, and 3 Tl atoms have moved 0.6 to 0.8 Å towards the defect's site. At a charge of −3, with one unpaired electron and 66% of the atoms' spin on one Cu and two S, it has 4 S at 2.28 to 2.41 Å and 3 Cu at 2.56 to 2.86 Å, where Ta had 4 S at 2.27 to 2.31 Å and 3 Cu at 2.76 Å. At a charge of −2, with two unpaired electrons and 71% of the atoms' spin on one Cu and four S, it has 4 S at 2.27 to 2.34 Å and 3 Cu at 2.57 to 2.80 Å, where Ta had 4 S at 2.27 to 2.31 Å and 3 Cu at 2.76 Å. At a charge of 0, with two unpaired electrons and 83% of the atoms' spin on three Cu and four S, it has 4 S at 2.22 to 2.27 Å and 3 Cu at 2.37 to 2.68 Å, where Ta had 4 S at 2.27 to 2.31 Å and 3 Cu at 2.76 Å, and lies 0.6 Å off the site, and one S atom has moved 1.1 Å off its site, and two S have formed a bond of 2.15 Å. At a charge of +1, with one unpaired electron and 71% of the atoms' spin on three Cu and two S, it has 3 S at 2.14 to 2.31 Å and 3 Cu at 2.44 to 2.85 Å, where Ta had 4 S at 2.27 to 2.31 Å and 3 Cu at 2.76 Å (of which 1 S is now 2.64 Å away), and lies 0.9 Å off the site, and 2 S atoms have moved 0.9 to 1.0 Å off their sites, and two S have formed a bond of 2.07 Å.", "In r²SCAN another spin lay about as low at a charge of +1. The hybrid may not have been run with that spin, so such a charge may be more stable than it seems here."], "on_the_method": {"known_error": "This sort of defect wasn't checked systematically, but donors' levels deeper than 0.1 eV were 0.3 eV from measured ones on average, and anion vacancies' 0.5 eV."}}, "run_times": {"this_property": ["Our DFT code, r²SCAN single point (16 atoms, 30 k-points): 19 s on 4 vCPUs (AMD EPYC).", "Our DFT code, r²SCAN single point (16 atoms, 135 k-points): 12 s on 16 vCPUs (AMD EPYC).", "Our DFT code, r²SCAN single point with band energies, 2 runs (16 atoms, 30 k-points): 11 s (bands at 27 k-points) and 27 s (bands at 79 k-points) on 16 vCPUs (AMD EPYC).", "Our DFT code, HSE06 single point with band energies (16 atoms, 30 k-points, bands at 2 k-points): 3.1 min on 16 vCPUs (Intel Xeon).", "Our DFT code, r²SCAN single point with band energies (16 atoms, 48 k-points, bands at 4 k-points): 36 s on 4 vCPUs (Intel Xeon).", "Our DFT code, r²SCAN DFPT Γ-point phonons, permittivity and Born charges with their ground state (16 atoms, 48 k-points, further k-points of its own for the field's response): 2.4 min on 16 vCPUs (Intel Xeon).", "Our DFT code, r²SCAN DFPT Γ-point phonons with their ground state (16 atoms, 162 k-points): 4.1 min on 16 vCPUs (Intel Xeon).", "pydefect, finite-size charge corrections, 43 runs: 2 to 5 s each on 4 vCPUs, summing to 2.0 min.", "Its runs, timed or not, include those on the perfect crystal, and the semilocal search for the defect's structures."]}}